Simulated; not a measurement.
{"formula": "MgRh2B2", "space_group": "Fddd", "property": "electric field gradients and quadrupole couplings", "method": {"name": "r²SCAN", "program": "dft", "known_error": "In our tests on 74 crystals, 83 quadrupole couplings of various elements lay typically 10% from the measured ones, and within 25% four times in five, though small ones can be far off."}, "notes": ["The gradients are for atoms at rest. Vzz is the tensor's principal value of largest size. A coupling is the size of eQVzz/h, for the isotope's tabulated quadrupole moment Q (Stone, IAEA, INDC(NDS)-0833, 2021)."], "caution": "Some of these results are doubtful; see the notes after them.", "values": {"sites": {"Mg": {"Vzz_1e21_V_per_m2": 1.49, "asymmetry": 0.76, "isotope": "25Mg", "quadrupole_coupling_size_MHz": 7.19, "highest_NQR_line_MHz": 1.98}, "Rh": {"Vzz_1e21_V_per_m2": 11.9, "asymmetry": 0.54}, "B": {"Vzz_1e21_V_per_m2": 1.57, "asymmetry": 0.88, "Vzz_axis": "at 84° to its shortest bond (to Rh)", "isotope": "11B", "quadrupole_coupling_size_MHz": 1.54, "highest_NQR_line_MHz": 0.864}}}, "structure": {"origin_choice": 2, "cell": {"a": 5.277, "b": 9.154, "c": 11.06}, "sites": [["Mg", "8a", 0.125, 0.125, 0.125], ["Rh", "16g", 0.125, 0.125, 0.5009], ["B", "16f", 0.125, 0.4477, 0.125]], "relaxed_in": "r²SCAN", "starting_structure": "a guess, made by putting other elements into another crystal's structure, and relaxing or resizing it with learned potentials"}, "ground_state": {"method": "r²SCAN", "program": "dft", "energy_above_hull_meV_per_atom": 62, "magnetic_order": "none"}, "notes_on_the_results": {"notes": ["By Löwdin's projections, B's p orbital along the axis of Vzz holds 0.75 electrons, and the two across it 0.91 each on average. These counts move charge from anions to cations, so they compare only between sites with like neighbours, and to about 0.03 electron. In our tests an imbalance of under 0.2 electron followed the gradient poorly.", "At Mg and Rh, a coarser mesh of k-points may change the gradient by up to a quarter, or by 0.04 × 10²¹ V/m² where it is small.", "Where the asymmetry is near 1, Vzz's sign and axis say little.", "The remaining notes are on the crystal's structure and ground state.", "Another structure of this formula, one built by analogy with a form of BaRh₂B₂, in space group I4/mmm, lies 61 meV per atom below the crystal."]}, "run_times": {"this_property": ["r²SCAN single point with electric field gradients, 2 runs (10 atoms): 10 s (2,916 k-points) and 11 s (1,372 k-points) on 16 vCPUs.", "r²SCAN single point (10 atoms, 675 k-points): 20 s on 4 vCPUs (AMD EPYC).", "Together these used 6.9 vCPU-minutes."]}}